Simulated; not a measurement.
{"formula": "LiNbRhIn", "space_group": "F-43m", "property": "band gap", "method": {"name": "HSE06, without phonons or spin–orbit coupling, but for the values that name the coupling", "program": "dft", "known_error": "In our tests on 13 compounds of Ru, Rh or Os without moments, to which it gave under 2.3 eV, HSE06's gap was always wider than the measured one, by 0.35 eV on average."}, "values": {"band_gap_eV": 1.1, "gap_type": "indirect", "valence_top_at": "W", "conduction_bottom_at": "X", "least_direct_gap_eV": 1.44, "least_direct_gap_at": "W", "band_gap_with_spin_orbit_eV": 1.09}, "structure": {"cell": {"a": 6.312}, "sites": [["Li", "4a", 0, 0, 0], ["Nb", "4c", 0.25, 0.25, 0.25], ["Rh", "4b", 0.5, 0.5, 0.5], ["In", "4d", 0.75, 0.75, 0.75]], "relaxed_in": "r²SCAN", "starting_structure": "a calculated one from the Open Quantum Materials Database"}, "ground_state": {"method": "r²SCAN", "program": "dft", "energy_above_hull_meV_per_atom": 0, "band_gap_eV": 0.74, "magnetic_order": "none"}, "notes_on_the_results": {"notes": ["The gap with spin–orbit coupling is HSE06's, less the 0.01 eV that the coupling takes from the gap in r²SCAN on this structure."]}, "run_times": {"this_property": ["HSE06 single point with band energies (4 atoms, 6×6×6 k-mesh, bands at 2 k-points): 10 s on 16 vCPUs (Intel Xeon).", "r²SCAN+SOC single point with band energies (4 atoms, 6×6×6 k-mesh, with a search for the band edges over many further k-points): 8 s on 4 vCPUs (AMD EPYC).", "Together these used 3.2 vCPU-minutes.", "Of these, the runs added for a study of the band edges with spin–orbit coupling (methods run: r²SCAN+SOC) used 32 vCPU-seconds.", "A calculation may also rest on runs that weren't added for it."]}}